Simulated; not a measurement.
{"formula": "Ba2SrAs2", "space_group": "P2_1/c", "property": "electronic permittivity and Born charges", "method": {"name": "HSE06 perturbation theory, with the ions held, on the structure from r²SCAN+rVV10", "program": "dft", "known_error": "In our tests of HSE06 on 19 crystals without moments, the electronic permittivity was typically 2% from the measured one, and at worst 35% too low."}, "notes": ["The indices and the reflectance, at normal incidence, hold well below the gap and above the vibrations, and the polarisability is by Clausius and Mossotti's relation. A single permittivity is a mean over directions, and the single index and the reflectance follow from the mean electronic permittivity. The principal indices are listed lowest first, and the birefringence is their spread.", "Tensors have x along a and y in the plane of a and b, and a Born tensor is that of the atom at its site's listed position, with a row for each direction of the field. An element's sites are numbered in the structure's order.", "The structure's stability wasn't tested in HSE06.", "The remaining notes are on the crystal's structure and ground state.", "The gap in r²SCAN+rVV10 is typically 20 to 30% too narrow, by our tests."], "caution": "Some of these results are doubtful; see the notes after them.", "values": {"electronic_permittivity": 7.09, "refractive_index": 2.66, "principal_refractive_indices": [2.628, 2.659, 2.698], "birefringence": 0.071, "reflectance_below_the_gap": 0.206, "electronic_polarisability_Å3_per_formula_unit": 29.8, "electronic_permittivity_tensor": [[7.08, 0, 0.05], [0, 6.9, 0], [0.05, 0, 7.27]], "born_charges_e": [{"site": "Ba1", "mean": 2.41, "tensor": [[2.47, -0.16, -0.03], [-0.13, 2.45, -0.13], [-0.02, -0.1, 2.32]]}, {"site": "Ba2", "mean": 2.38, "tensor": [[2.12, -0.08, 0.2], [-0.13, 2.45, -0.03], [0.12, 0.05, 2.58]]}, {"site": "Sr", "mean": 1.61, "tensor": [[1.68, 0.05, -0.1], [-0.01, 1.46, 0.18], [0.04, 0.32, 1.71]]}, {"site": "As1", "mean": -3.28, "tensor": [[-3.28, 0.17, 0.03], [-0.03, -3.21, -0.08], [-0.04, 0.09, -3.35]]}, {"site": "As2", "mean": -3.13, "tensor": [[-2.98, 0.19, -0.1], [0.07, -3.14, 0.07], [-0.1, -0.02, -3.25]]}]}, "structure": {"cell": {"a": 10.569, "b": 8.391, "c": 8.432, "beta": 84.67}, "sites": [["Ba", "4e", 0.0725, 0.2246, 0.4692], ["Ba", "4e", 0.3047, 0.6908, 0.5372], ["Sr", "4e", 0.3799, 0.1133, 0.6658], ["As", "4e", 0.1257, 0.5596, 0.2636], ["As", "4e", 0.372, 0.0625, 0.3067]], "relaxed_in": "r²SCAN+rVV10", "starting_structure": "a calculated one from the Alexandria database"}, "ground_state": {"method": "r²SCAN+rVV10", "program": "dft", "energy_above_hull_meV_per_atom": 38, "magnetic_order": "none"}, "notes_on_the_results": {"notes": ["Those differ slightly, which adds to the error of any difference between the runs, and can by itself fail a check.", "The field's first k-mesh was too coarse, so HSE06's response is from a finer one.", "The remaining notes are on the crystal's structure and ground state.", "The crystal's relaxation moved far from the starting structure."]}, "run_times": {"this_property": ["HSE06 single point (20 atoms, 8 k-points): 30 s on 16 vCPUs (Intel Xeon).", "HSE06 DFPT permittivity and Born charges with their ground state (20 atoms, 8 k-points): 38 min on 32 vCPUs (Intel Xeon).", "r²SCAN DFPT permittivity and Born charges with their ground state (20 atoms, 8 k-points): 3.1 min on 16 vCPUs (Intel Xeon).", "r²SCAN DFPT permittivity and Born charges with their ground state (20 atoms, 24 k-points, further k-points of its own for the field's response): 2.1 min on 16 vCPUs (Intel Xeon).", "HSE06 DFPT permittivity and Born charges with their ground state (20 atoms, 30 k-points, further k-points of its own for the field's response): 6.2 min on 32 vCPUs (Intel Xeon).", "Together these used 25 vCPU-hours."]}}